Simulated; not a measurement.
{"formula": "ZnSnAsP", "space_group": "I2_12_12_1", "property": "band gap's change with temperature", "method": {"name": "the non-adiabatic theory of Allen, Heine and Cardona, with r²SCAN's electrons and harmonic phonons from displaced atoms in a supercell, and a learned potential's thermal expansion", "program": "VASP 6.6.1, with our DFT code for the Born charges, the electronic permittivity and the expansion's effect on the gap; UPET 0.3.1 for the learned potentials; phonopy 4.13.0 to test the phonons; and our own scripts for the force constants, the longest polar waves, Fröhlich's estimate and the expansion", "known_error": "In our tests on tetrahedral group IV, III–V and II–VI semiconductors, 12 slopes near 300 K were typically 12% off measurement, mostly too gentle, and 15 zero-point shifts 40% off (most against the values in Miglio et al., arXiv:2011.12765), mostly too large in size, but other crystals may err far more: in LiH the method missed nearly all of the gap's measured fall from 0 to 300 K."}, "notes": ["Each shift, and each change of the cell, is from the static crystal, whose atoms are at rest. A band edge's shift is positive upward in energy. The edges' wave vectors are the ground state's, and a real or warm crystal may order its valleys otherwise. Excitons, spin–orbit coupling and the phonons' anharmonicity are left out.", "The thermal expansion is by the quasi-harmonic approximation to first order, in the learned potential PET-OMAD, on a structure that the potential relaxed and DFT didn't. Its strains are put on the cell that is given, and DFT gives their effect on the gap.", "Such potentials' expansions are typically 10 to 20% off measurement, and sometimes far more, and they often err on which axis expands more.", "The phonons were calculated in one supercell, of 64 atoms and with one wave vector for its electrons, and interpolated to a mesh of 16×16×16, with a correction for longer polar waves.", "The real gap of some compounds of divalent Sn widens with warming. If this is such a crystal, even the slope's sign may be wrong. After our tests, and with our DFT code, this method gave PbTe +0.03 meV/K in all and −0.08 at a fixed lattice, against a measured +0.3 to +0.5 (quoted in arXiv:1809.02643).", "Fröhlich's binding, αħω, is what the field of the polar phonons alone would give a carrier at its band edge, and is only for comparison. Its mass is the square of the mean of √m over directions and over the edge's bands, a polar phonon's energy from the edge.", "The gap at 300 K is the ground state's gap without spin–orbit coupling plus the shift, so it has that gap's error."], "structure": {"cell": {"a": 5.737, "b": 5.766, "c": 11.557}, "sites": [["Zn", "4c", 0, 0.25, 0.1164], ["Sn", "4c", 0, 0.25, 0.6236], ["As", "4a", 0.779, 0, 0.25], ["P", "4b", 0.25, 0.0169, 0]], "relaxed_in": "r²SCAN", "starting_structure": "a calculated one, made by putting other elements into a structure from the Materials Project or the Crystallography Open Database and relaxing it with the learned potential PET-OMat"}, "values": {"slope_at_300_K_meV_per_K": -0.32, "zero_point_shift_meV": -54, "shift_at_300_K_meV": -118, "change_from_0_to_300_K_meV": -64, "band_gap_at_300_K_in_r²SCAN_eV": 0.64, "by_vibrations_at_a_fixed_lattice": {"slope_at_300_K_meV_per_K": -0.23, "zero_point_shift_meV": -33, "shift_at_300_K_meV": -82}, "by_thermal_expansion": {"slope_at_300_K_meV_per_K": -0.09, "zero_point_shift_meV": -22, "shift_at_300_K_meV": -36}, "valence_edge_at_a_fixed_lattice": {"at": "Γ", "slope_at_300_K_meV_per_K": 0.1, "zero_point_shift_meV": 16, "shift_at_300_K_meV": 37}, "conduction_edge_at_a_fixed_lattice": {"at": "Γ", "slope_at_300_K_meV_per_K": -0.13, "zero_point_shift_meV": -17, "shift_at_300_K_meV": -45}, "frohlich_coupling": {"hole": 0.17, "electron": 0.064}, "frohlich_binding_meV": {"hole": 6, "electron": 2}, "frohlich_mass_m_e": {"hole": 0.44, "electron": 0.06}, "mean_electronic_permittivity": 11.9, "mean_static_permittivity": 14.2, "mean_polar_phonon_meV": 36, "mean_phonon_meV": 23, "rms_displacement_along_one_axis_pm": {"P": {"0 K": 4.9, "300 K": 9.0}, "Zn": {"0 K": 4.8, "300 K": 10.5}, "As": {"0 K": 4.1, "300 K": 9.1}, "Sn": {"0 K": 3.8, "300 K": 9.1}}, "volume_change_in_a_learned_potential_percent": {"0 K": 0.44, "300 K": 0.75}, "axes_change_at_300_K_in_a_learned_potential_percent": {"a": 0.32, "b": 0.27, "c": 0.15}}, "ground_state": {"method": "r²SCAN", "program": "our DFT code", "energy_above_hull_meV_per_atom": 5, "band_gap_eV": 0.76, "band_gap_with_spin_orbit_eV": 0.7, "magnetic_order": "none"}, "notes_on_the_results": {"notes": ["A second learned potential, PET-MAD, gives its own expansion, likewise of a structure that it relaxed, which moves the gap by −20 meV at 0 K and −34 meV at 300 K, with a slope of −0.086 meV/K.", "Halving that mesh moves the shifts at 0 and 300 K by 4 and 2 meV, and the slope by 0.01 meV/K.", "In VASP's runs for the vibrations, the gap between the wave vectors of the ground state's edges is 0.75 eV before any shift.", "The remaining notes are on the crystal's structure and ground state.", "At its size, the gap in r²SCAN is typically 20 to 40% too narrow, by our tests, and can be under half the real one."]}, "run_times": {"this_property": ["Our DFT code, r²SCAN single point (8 atoms, 200 k-points): 14 s on 4 vCPUs (AMD EPYC).", "Our DFT code, r²SCAN DFPT permittivity and Born charges with their ground state (8 atoms, 200 k-points, further k-points of its own for the field's response): 98 s on 16 vCPUs (AMD EPYC).", "The learned potential PET-OMAD, relaxation, and quasi-harmonic phonons in supercells (8-atom unit cell): 41 s on 4 vCPUs (AMD EPYC).", "Our DFT code, r²SCAN single point, 7 runs (8 atoms, 200 k-points): 11 to 16 s each on 4 vCPUs (AMD EPYC), summing to 96 s.", "Our DFT code, r²SCAN single point with band energies, 7 runs (8 atoms, 128 k-points, bands at 35 k-points): 13 to 16 s each on 4 vCPUs (AMD EPYC), summing to 1.7 min.", "The learned potential PET-MAD, relaxation, and quasi-harmonic phonons in supercells (8-atom unit cell): 72 s on 4 vCPUs (AMD EPYC)."]}}